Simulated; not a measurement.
{"formula": "YPd3Cu2", "space_group": "P6/mmm", "property": "optical response and colour of a metal", "method": {"name": "r²SCAN", "program": "dft", "known_error": "In our tests on 21 metals, its reflectance near 633 nm missed the measured one by 4 percentage points in the median, but by 19 to 28 in copper, TiN and AuAl₂, and in an earlier test by 38 in VN."}, "notes": ["The spectrum is that of independent particles, without local fields or spin–orbit coupling. The free electrons' damping isn't calculated, but taken as 0.1 eV. The transitions between bands are smeared by 0.1 eV, and their lifetimes, which would smooth peaks and dips, are left out.", "A reflectance is a flat surface's at normal incidence, and the colour is that of its mirror reflection in daylight. They and ε are means over polarisations. The film is free-standing and has that mean ε, and the sunlight is AM1.5G. The sphere is far smaller than the wavelength, and a value for a range is a mean over photon energy.", "r²SCAN puts the filled d bands of Cu too high, so any transitions from them begin too low, in a true metal by some tenths of an eV.", "The lowest plasmon is taken as the first energy at which ε₁ rises through zero with an ε₂ under 2, or under 5 if that zero is sharp. The strongest peak of energy loss can lie far higher. Over 8 eV ε₁ often grazes zero, so the plasmon can be many eV wide, and another zero could have counted. Its energy hasn't been tested against measurement."], "values": {"unscreened_plasma_energy_of_free_electrons_eV": 4.53, "least_unscreened_plasma_energy_over_polarisations_eV": 3.99, "polarisation_of_plasmon_and_onset": "along c", "lowest_plasmon_eV": 8.08, "interband_onset_eV": null, "reflectance_percent": {"450 nm": 62, "550 nm": 63, "633 nm": 62, "650 nm": 62}, "permittivity_at_633_nm": {"ε1": -5.3, "ε2": 24}, "interband_ε2": {"0.5 eV": 34, "0.75 eV": 44, "1 eV": 40, "1.25 eV": 35, "1.5 eV": 26, "2 eV": 23, "3 eV": 9.6, "5 eV": 5.0}, "plasmonic_quality_−ε1/ε2_at_633_nm": 0.22, "colour_CIELAB": {"L*": 83, "a*": 0, "b*": 1, "C*": 1}, "sunlight_absorbed_by_an_opaque_piece_percent": 37, "daylight_through_a_10_nm_film_percent": 21, "width_of_hyperbolic_range_eV": 0.0, "absorption_of_a_small_sphere_in_water_um2_per_um3": {"400 to 700 nm": 16, "700 to 1350 nm": 4.4}, "mean_interband_ε2_from_800_to_2500_nm": 37}, "structure": {"cell": {"a": 5.324, "c": 4.043}, "sites": [["Y", "1a", 0, 0, 0], ["Pd", "3g", 0.5, 0, 0.5], ["Cu", "2c", "1/3", "2/3", 0]], "relaxed_in": "r²SCAN", "starting_structure": "a calculated one from the Alexandria database"}, "ground_state": {"method": "r²SCAN", "program": "dft", "energy_above_hull_meV_per_atom": 126, "magnetic_order": "none"}, "notes_on_the_results": {"notes": ["The free electrons' plasma energy is 4.53 eV (4.0 across c and 5.4 along c). The plasmon is given for light polarised along c, where the crystal conducts best. That polarisation's ε₁ first rises through zero at 3.77 eV, but with an ε₂ of 6.5 that is too damped to count as a plasmon. The lowest zero that is sharp, or has little loss, is the plasmon at 8.08 eV.", "Up to 8 eV, the mean ε₂ of the transitions between bands has a local peak of 44 at 0.8 eV. For light polarised along c, the ε₂ of the transitions between bands is already over 1 at 0.3 eV, the lowest energy that is looked at, so no onset is given. A clear window, in which it stays under 1 just above the plasmon, is looked for only where the plasmon lies under 5 eV.", "At 633 nm, by axis, ε is −0.02 + 26i across c and −16 + 20i along c. Depending on the polarisation, it reflects 58% across c and 72% along c, a contrast of 14 points.", "The absorption of a small sphere of it in water has no strong, clear peak between 0.5 and 5 eV, but rises to 93 μm² per μm³ by 5 eV. The sphere's plasmon needs ε₁ near −3.5 and a small ε₂.", "From 0.61 eV to 1.23 eV, ε₁ is negative for one polarisation and positive for another, and that is the widest of several such stretches. But to count as hyperbolic it has to be larger in size than ε₂ in both, and no such range is 0.05 eV wide. Within that stretch it comes nearest at 0.92 eV, where ε is 10 + 39i across c and −30 + 52i along c."]}, "run_times": {"this_property": ["r²SCAN single point with independent-particle optics (6 atoms, 704 k-points, 103 bands, k·p interpolation between the k-points): 53 s on 4 vCPUs (Intel Xeon)."]}}